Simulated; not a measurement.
{"formula": "SnW2O8", "space_group": "P2/c", "property": "spin–orbit splittings at the band edges", "method": {"name": "r²SCAN with spin–orbit coupling", "program": "dft", "known_error": "In our tests on 11 semiconductors with no atom heavier than tellurium, r²SCAN's split-off energies were typically 5% under the measured ones (in Carrier and Wei, arXiv:cond-mat/0403409), while its gaps are usually too narrow, and its spin splittings have had only one test against measurement (Sakano et al., arXiv:1205.3005)."}, "notes": ["The bands, and so the gap, were made self-consistent with spin–orbit coupling, with no atom moved.", "The crystal has an inversion, which with time reversal keeps every level twofold, so no band's spins are split.", "Coordinates of k are in the reciprocal axes of the conventional cell.", "The remaining notes are on the crystal's structure and ground state.", "In a wide-gap oxide of Ti, V, Nb, Ta, Mo or W, the gap in r²SCAN is typically 0 to 15% below the measured edge of absorption, by our tests."], "structure": {"cell": {"a": 4.945, "b": 5.819, "c": 10.592, "beta": 117.32}, "sites": [["Sn", "2e", 0, 0.1704, 0.25], ["W", "4g", 0.2228, 0.3216, 0.9844], ["O", "4g", 0.1675, 0.3926, 0.6118], ["O", "4g", 0.2199, 0.157, 0.129], ["O", "4g", 0.2574, 0.0999, 0.8769], ["O", "4g", 0.3194, 0.3963, 0.3948]], "relaxed_in": "r²SCAN", "starting_structure": "a calculated one from the Alexandria database"}, "values": {"r²SCAN_gap_without_the_coupling_eV": 3.32, "r²SCAN_gap_with_the_coupling_eV": 3.31, "valence_top_at": "Γ", "conduction_bottom_at": "zone-boundary point k = (0.5, 0, 0)", "valence_spin_splitting_meV": 0, "valence_spin_splitting_coefficient_α_eV_Å": 0, "conduction_spin_splitting_meV": 0, "conduction_spin_splitting_coefficient_α_eV_Å": 0}, "ground_state": {"method": "r²SCAN", "program": "dft", "energy_above_hull_meV_per_atom": 67, "magnetic_order": "none"}, "notes_on_the_results": {"notes": ["Without the coupling, neither edge is a threefold level that lies clear of the other bands, so no split-off energy is given."]}, "run_times": {"this_property": ["r²SCAN+SOC single point with band energies (22 atoms, 36 k-points, with a search for the band edges over many further k-points): 21 s on 16 vCPUs (AMD EPYC)."]}}